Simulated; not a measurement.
{"formula": "Li2O", "space_group": "Fm-3m", "property": "relaxed structure and ground state", "method": {"name": "PBE0", "program": "dft", "in_general": "The crystal is relaxed with density functional theory in a plane-wave PAW code, using PBE0, a hybrid functional with a quarter of exact exchange, with spin. DFT starts from a learned potential's guess (PET-MAD or PET-OMat) where that lies near the starting structure, and from the starting structure too where the guess goes far. A few collinear magnetic orders are tried wherever a moment survives, and the relaxation keeps the starting symmetry unless such an order lowers it. All this is at 0 K, for perfectly ordered crystals, without zero-point energy, spin–orbit coupling, a Hubbard U or long-range dispersion forces. Here r²SCAN relaxes each crystal first and searches its magnetic orders. PBE0 then relaxes it again on a coarser k-mesh, and its energy is corrected to the usual mesh by the change that r²SCAN shows between the two. In HSE06, where we tested it, that leaves an error of about 2 meV per atom in an insulator, and up to 20 in a metal. Where both functionals give a crystal no moments and a gap of over 0.15 eV, and r²SCAN shows that the coarser mesh displaces its structure, that is corrected in the same way."}, "structure": {"cell": {"a": 4.568}, "sites": [["Li", "8c", 0.25, 0.25, 0.25], ["O", "4a", 0, 0, 0]], "relaxed_in": "PBE0", "starting_structure": "a measured one from the Crystallography Open Database", "before_relaxation": {"space_group": "Fm-3m", "cell": {"a": 4.614}, "sites": [["Li", "8c", 0.25, 0.25, 0.25], ["O", "4a", 0, 0, 0]]}}, "values": {"volume_Å3_per_atom": 7.94, "density_g_per_cm3": 2.08, "formation_energy_eV_per_atom": -1.903, "band_gap_eV": 7.39, "least_direct_gap_eV": 7.92, "magnetic_order": "none"}, "measured": ["Measured at an unlisted temperature: a = 4.614 Å (David et al., Journal of the American Chemical Society, 2007; COD 4121514). The relaxed volume is 3.0% smaller."], "notes_on_the_results": {"notes": ["Relaxed Li₂O: space group Fm-3m, 3 atoms in the primitive cell, 7.94 Å³ per atom, 2.08 g/cm³", "Neighbours: Li has 4 O at 1.98 Å [LiO₄ tetrahedron]. O has 8 Li at 1.98 Å [OLi₈ cube]. The shortest Li–Li distance is 2.28 Å.", "Formation energy: −1.903 eV per atom, from bcc Li (space group Im-3m) and O₂ molecules.", "Magnetism: no moments.", "r²SCAN had relaxed the crystal to 7.97 Å³ per atom.", "Band gap (PBE0): 7.39 eV, indirect, from Γ to X. The least direct gap is 7.92 eV, at Γ. On this structure r²SCAN's gap is 5.77 eV, and its least direct gap is 6.23 eV."]}, "run_times": {"this_calculation": ["r²SCAN single point, 4 runs (3 atoms): from 1 s to 3 s (both of those: 12×12×12 k-mesh) on 4 vCPUs (Intel Xeon), summing to 8 s.", "r²SCAN relaxation (3 atoms, 7×7×7 k-mesh, 5 steps): 2 s on 4 vCPUs (Intel Xeon).", "PBE0 relaxation (3 atoms, 5×5×5 k-mesh, 4 steps): 31 s on 16 vCPUs (Intel Xeon).", "r²SCAN single point with band energies, 3 runs (3 atoms, 7×7×7 k-mesh): from 1 s (bands at 18 k-points) to 2 s (bands at 96 k-points) on 4 vCPUs (Intel Xeon), summing to 4 s.", "PBE0 single point with band energies (3 atoms, 6×6×6 k-mesh, bands at 1 k-point): 5 s on 16 vCPUs (Intel Xeon).", "Together these used 11 vCPU-minutes."]}}